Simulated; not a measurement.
{"formula": "Mn3In4Cl10", "space_group": "I4/mmm", "property": "magnetic ground state among collinear orders", "method": {"name": "r²SCAN+U+rVV10 (U = 1.7 eV on Mn)", "program": "dft", "known_error": "On oxides and halides with a U in our tests, it told rightly whether a magnet has a net moment or is an antiferromagnet in 158 of 184, missed measured ordered moments by 0.3 μB on average, and gave an order to 10 of 11 that really have none. Its competing phases and elements may have used any of our builds. Put on one zero, their energies agreed within 0.13 meV per atom in nine of ten, but about one magnetic run in fifty ended in another state."}, "notes": ["The moments are spins alone, and a site's is that within a sphere whose radius is about 0.4 of its atom's shortest bond.", "A label such as Mn1 counts that element's sites, in the structure's order.", "In our tests on five chlorides and bromides, the gap in r²SCAN with a U was up to 1.5 eV too narrow."], "caution": "Some of these results are doubtful; see the notes after them.", "structure": {"cell": {"a": 4.986, "c": 35.444}, "sites": [["Mn", "2a", 0, 0, 0], ["Mn", "4e", 0, 0, 0.1424], ["In", "4e", 0, 0, 0.2988], ["In", "4e", 0, 0, 0.4315], ["Cl", "4c", 0, 0.5, 0], ["Cl", "4e", 0, 0, 0.0704], ["Cl", "4e", 0, 0, 0.212], ["Cl", "8g", 0, 0.5, 0.1388]], "relaxed_in": "r²SCAN+U+rVV10 (U = 1.7 eV on Mn)", "starting_structure": "a calculated one from the Alexandria database"}, "values": {"magnetic_order": "antiferromagnetic", "kind_of_order_is_decided_in_this_method": true, "net_moment_μB_per_formula_unit": 0.0, "site_moments_μB": {"Mn1": [4.42, -4.42], "Mn2": [4.41, -4.41]}, "list_of_orders": [{"order": "the ground state's order (spins opposed in all of the Mn1–Mn1 pairs at 5.00 Å, all of the Mn2–Mn2 pairs at 5.00 Å, all of the Mn1–Mn2 pairs at 5.07 Å and half of the Mn2–Mn2 pairs at 8.39 Å)", "energy_meV_per_magnetic_atom": -42}, {"order": "spins opposed in all of the Mn1–Mn1 pairs at 5.00 Å, all of the Mn2–Mn2 pairs at 5.00 Å, none of the Mn1–Mn2 pairs at 5.07 Å and half of the Mn2–Mn2 pairs at 8.39 Å", "energy_meV_per_magnetic_atom": -35}, {"order": "spins opposed in half of the Mn1–Mn1 pairs at 5.00 Å, half of the Mn2–Mn2 pairs at 5.00 Å, all of the Mn1–Mn2 pairs at 5.07 Å and half of the Mn2–Mn2 pairs at 8.39 Å", "energy_meV_per_magnetic_atom": -28}, {"order": "parallel spins", "energy_meV_per_magnetic_atom": 0}]}, "ground_state": {"method": "r²SCAN+U+rVV10", "program": "dft", "energy_above_hull_meV_per_atom": 33}, "notes_on_the_results": {"notes": ["By their coarse meshes of k-points, the list's energies can be several meV off.", "Spins are opposed in all of the Mn1–Mn1 pairs at 4.99 Å and in all of the Mn2–Mn2 pairs at 4.99 Å. The pairs that Cl bridges at over 140° are Mn–Cl–Mn at 4.99 Å (174 to 180°) and 5.05 Å (180°), all opposed.", "This is the lowest state found from nine collinear starts. The list's distances and energies, per Mn, are from rougher runs with fewer k-points, on the structure relaxed from parallel spins. With the two compared states relaxed and with the full k-points, this state lies 43 meV per Mn below parallel spins. The list leaves out further states, from −18.9 up."]}}